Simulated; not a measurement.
{"formula": "BaYCuSe3", "space_group": "Cmcm", "property": "point defect", "of": {"defect": "Ba on Y's site"}, "method": {"name": "r²SCAN+rVV10 supercell at one k-point, searched from several starting structures in PBEsol, corrected for its size, and set against HSE06's band edges", "program": "VASP 6.6.1, with our DFT code for the band edges and the permittivity, and pydefect 0.10.1 for the correction"}, "notes": ["Charges from +1 to −1 were calculated, in a supercell of 60 atoms whose images lie 10.6 Å apart. There, at one mean-value k-point, away from Γ, VASP relaxed eight defect structures with PBEsol, and then, with r²SCAN+rVV10, the best at each charge that the defect held. A relaxation stops, often at its first step in the second functional, once it is predicted to gain under 4 meV more in the first or 8 meV in the second, and that gain is counted. One that runs out of steps may have up to 50 meV left. The size correction (after Kumagai and Oba) uses a static permittivity of 12.4 to 15.9 by axis.", "Only the nearest neighbours are listed, so longer bonds may be left out.", "The remaining notes are on the crystal's structure and ground state.", "r²SCAN+rVV10 puts Cu's and Ag's filled d levels too high, so such a compound's gap is typically 0.6 to 1.1 eV too narrow, and can close."], "structure": {"cell": {"a": 4.148, "b": 13.908, "c": 10.591}, "sites": [["Ba", "4c", 0, 0.2538, 0.25], ["Y", "4a", 0, 0, 0], ["Cu", "4c", 0, 0.533, 0.25], ["Se", "4c", 0, 0.9321, 0.25], ["Se", "8f", 0, 0.3648, 0.5616]], "relaxed_in": "r²SCAN+rVV10", "starting_structure": "a calculated one from the Materials Project"}, "values": {"host_band_gap_eV": 1.78, "stable_charges": [0, -1], "transition_levels": [{"charges": "0/-1", "above_valence_band_eV": 0.04, "below_conduction_band_eV": 1.74, "kind": "shallow acceptor"}], "formation_energy_with_fermi_level_at_valence_band_top_eV": {"0": 1.85, "-1": 1.89}, "formation_energy_with_fermi_level_in_mid_gap_eV": 1.0, "growth_for_these_energies": {"favours_the_defect": "most", "chemical_potentials_from_elements_at_0_K_eV": {"Ba": -4.33, "Y": -5.41}, "in_equilibrium_with": ["solid BaSe from the Materials Project", "solid BaCuSe₂ (structure by analogy)"]}, "opposite_growth": {"chemical_potentials_from_elements_at_0_K_eV": {"Ba": -4.58, "Y": -4.39}, "in_equilibrium_with": ["elemental Cu", "solid Y₂Se₃ from the Materials Project"], "adds_to_formation_energy_eV": 1.27}}, "ground_state": {"method": "r²SCAN+rVV10", "program": "our DFT code", "energy_above_hull_meV_per_atom": 0, "magnetic_order": "none"}, "notes_on_the_results": {"notes": ["Aligned by the mean electrostatic potential, HSE06's valence-band top lies 0.50 eV below r²SCAN+rVV10's, and its conduction-band bottom 0.09 eV above r²SCAN+rVV10's, whose gap is 1.19 eV with the supercell's settings. Unless it is said below, a deep level stays put while those edges move, so its depth changes by that edge's shift.", "The level (0/−1) is shallow: no deeper state of its hole was found by a search that began in PBEsol, and a hydrogen-like model with a calculated band mass of 0.59 free-electron masses binds it by roughly 0.04 eV.", "At a charge of −1, it has 6 Se at 2.97 to 3.11 Å and 4 Cu at 3.45 Å, where Y had 6 Se at 2.81 to 2.87 Å and 4 Cu at 3.39 Å."], "on_the_method": {"known_error": "This sort of defect wasn't checked systematically, but donors' levels deeper than 0.1 eV were 0.4 eV from measured ones on average, and anion vacancies' 0.6 eV; formation energies were 0.5 eV off for Schottky and Frenkel pairs, nearly all in halides, and a like calculation of neutral oxygen vacancies was 0.8 eV off."}}, "run_times": {"this_property": ["Our DFT code, r²SCAN single point, 2 runs (12 atoms): 16 s (144 k-points) and 19 s (48 k-points) on 4 vCPUs (AMD EPYC).", "Our DFT code, r²SCAN single point with band energies, 2 runs (12 atoms, 48 k-points): 17 s (bands at 8 k-points) and 29 s (bands at 52 k-points) on 4 vCPUs (AMD EPYC).", "Our DFT code, HSE06 single point with band energies (12 atoms, 81 k-points, bands at 2 k-points): 4.0 min on 16 vCPUs (AMD EPYC).", "Our DFT code, r²SCAN single point with band energies (12 atoms, 96 k-points, bands at 4 k-points): 18 s on 4 vCPUs (AMD EPYC).", "Our DFT code, r²SCAN DFPT Γ-point phonons, permittivity and Born charges with their ground state (12 atoms, 96 k-points, further k-points of its own for the field's response): 79 s on 16 vCPUs (AMD EPYC).", "pydefect, finite-size charge corrections, 8 runs: 2 to 3 s each on 4 vCPUs (AMD EPYC), summing to 23 s.", "Its runs, timed or not, include those on the perfect crystal, and any on an element, but not those behind its hull of competing phases."]}}